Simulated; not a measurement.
{"formula": "CaAgBi", "space_group": "P6_3/mmc", "property": "relaxed structure and formation energy", "method": {"name": "r²SCAN+rVV10", "program": "dft", "known_error": "On compounds with a large volume per atom in our tests, it missed measured formation enthalpies by 0.06 eV per atom and volumes by 1.7% on average. Its competing phases and elements may have used one too. Put on one zero, their energies agreed within 0.13 meV per atom in nine of ten, but about one magnetic run in fifty ended in another state."}, "notes": ["A learned potential took the relaxation's first steps, and DFT finished it. No distortion of lower symmetry was looked for, except any that an order of spins or orbitals brings, so the crystal may be unstable against one.", "The values with spin–orbit coupling rest on a further run, with no atom moved. All the others leave it out. In our tests on four compounds of Pb, formation energies lay 0.12 eV per atom below measured enthalpies on average without the coupling, and 0.03 below with it.", "The hull is built from a list of measured and predicted phases of these elements, in the same method. Most of those were relaxed by a learned potential and then loosely by DFT, which in a few left the potential's cell as it was.", "In our tests the cohesive energies of 22 transition metals missed by 0.4 eV per atom on average, and a compound carries its elements' errors in proportion.", "Without spin–orbit coupling, which lowers free atoms of Tl, Pb, Bi and Po, the cohesive energy is too high.", "The formation energy is relative to fcc Ca, fcc Ag and rhombohedral Bi.", "A real form can lie above another if it is made at high pressure or temperature. DFT can also misrank two forms, as r²SCAN puts rutile above anatase, and hcp Co above bcc."], "caution": "Some of these results are doubtful; see the notes after them.", "values": {"formation_energy_eV_per_atom": -0.606, "energy_above_hull_meV_per_atom": 44, "cohesive_energy_eV_per_atom": 3.25, "band_gap_eV": 0.0, "states_at_fermi_level_per_eV_per_atom": 0.04, "unenhanced_sommerfeld_coefficient_mJ_per_K2_per_mol_of_atoms": 0.09, "density_g_per_cm3": 7.4, "volume_Å3_per_atom": 26.69, "magnetic_order": "none", "formation_energy_with_spin_orbit_eV_per_atom": -0.584, "band_gap_with_spin_orbit_eV": 0.0, "states_at_fermi_level_with_spin_orbit_per_eV_per_atom": 0.08, "dimensions_of_bonding": 3, "is_polar": false, "nearest_neighbours_Å": {"Ag–Bi": 2.78, "Ca–Ag": 3.42}, "neighbours": {"Ca": "6 Ag at 3.42 Å, 6 Bi at 3.42 Å and 2 Ca at 3.98 Å", "Ag": "3 Bi at 2.78 Å and 6 Ca at 3.42 Å", "Bi": "3 Ag at 2.78 Å and 6 Ca at 3.42 Å"}, "lowest_mixture_of_other_formulas": [{"formula": "Ca11Bi10", "space_group": "I4/mmm", "share_of_atoms": 0.583, "formation_energy_eV_per_atom": -0.98, "structure_is_from": "the Materials Project"}, {"formula": "Ag", "share_of_atoms": 0.333}, {"formula": "CaBi2", "space_group": "Cmcm", "share_of_atoms": 0.083, "formation_energy_eV_per_atom": -0.641, "structure_is_from": "the Materials Project"}], "energy_above_that_mixture_meV_per_atom": 19}, "structure": {"cell": {"a": 4.82, "c": 7.96}, "sites": [["Ca", "2a", 0, 0, 0], ["Ag", "2c", "1/3", "2/3", 0.25], ["Bi", "2d", "1/3", "2/3", 0.75]], "relaxed_in": "r²SCAN+rVV10", "before_relaxation": {"source": "a calculated one from the Materials Project", "space_group": "P6_3/mmc", "cell": {"a": 4.917, "c": 8.058}, "sites": [["Ca", "2a", 0, 0, 0], ["Ag", "2c", "1/3", "2/3", 0.25], ["Bi", "2d", "1/3", "2/3", 0.75]]}}, "notes_on_the_results": {"notes": ["The states at the Fermi level are averaged over about 0.1 eV. Its bands overlap so little that this average may be what gives it most of them, so they and the Sommerfeld coefficient are only rough.", "The crystal lies 44 meV per atom above another structure of this formula, one from the Materials Project in space group P6_3mc. That structure has a formation energy of −0.650 eV per atom and 26.1 Å³ per atom, and is listed with 6 atoms in its primitive cell. On its own mesh of k-points, that structure's gap is 0.1 eV in r²SCAN+rVV10 (a full calculation, which looks between those k-points, may find it up to 1 eV narrower, or closed). The Materials Project or the COD lists a sample in that space group.", "The relaxed crystal is itself among the listed phases, one from the Materials Project, and the Materials Project or the COD lists a sample in its space group.", "No lower state came from starting with parallel spins.", "It has no gap, as the valence and conduction bands overlap, by at least 0.15 eV.", "With spin–orbit coupling it has no gap, as the valence and conduction bands overlap by at least 0.19 eV. Without it there is none, as they overlap by at least 0.15 eV. The two overlaps come from different k-points, so a change in them needn't all be the coupling's.", "Its bands, in r²SCAN+rVV10, touch or overlap only slightly, and that functional can close a real gap."]}, "run_times": {"relaxation_and_ground_state": ["r²SCAN+rVV10 single point, 5 runs (6 atoms): from 5 s (75 k-points, spin-polarised) to 10 s (700 k-points) on 4 vCPUs (AMD EPYC), summing to 37 s.", "r²SCAN+rVV10 relaxation (6 atoms, 320 k-points, 5 steps): 31 s on 4 vCPUs (Intel Xeon).", "r²SCAN+rVV10 single point with band energies, 2 runs (6 atoms, 320 k-points): 7 s (bands at 138 k-points) and 12 s (bands at 358 k-points) on 16 vCPUs (AMD EPYC).", "r²SCAN+rVV10 single point with band energies, 2 runs (6 atoms, 320 k-points): 7 s (bands at 14 k-points) and 10 s (bands at 31 k-points) on 4 vCPUs (AMD EPYC).", "r²SCAN+rVV10 single point with density of states (6 atoms, 144 k-points, 1,152-point k-mesh for the density of states): 9 s on 4 vCPUs (AMD EPYC).", "r²SCAN+rVV10+SOC single point with density of states (6 atoms, 144 k-points, 1,152-point k-mesh for the density of states): 15 s on 16 vCPUs (AMD EPYC).", "r²SCAN+rVV10+SOC single point with band energies (6 atoms, 144 k-points, bands at 10 k-points): 7 s on 16 vCPUs (AMD EPYC).", "Together these used 17 vCPU-minutes."]}}